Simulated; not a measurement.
{"fragment": "CH3CHI", "formula": "C2H4I", "covered_by": "O*, 12 in the cell, or 10.7 a nm²", "face": "Mo(110)", "about": "Part of a network of reactions for the thermal atomic layer deposition of Mo on itself. The slab was cut from the crystal at rev-vdW-DF2's lattice (a = 3.149 Å), and is 6.7 Å thick, with its lowest 50% of atoms held. In rev-vdW-DF2's tests of this slab with Cl, CO and an adatom, a finer k-mesh than the energies' moved an energy of adsorption by up to 0.03 eV (1.5%), a wider cell (where the site was the same) by 0.02 eV (0.8%), and more held layers by 0.02 eV (0.9%), where the percentages are of those energies' mean size. ", "method": "Plane-wave PAW DFT in our DFT code. rev-vdW-DF2 made the structures and vibrations, from starts that learned potentials proposed, and r²SCAN+rVV10, optB88-vdW and RPBE are single points on those structures. optB88-vdW is close kin to rev-vdW-DF2, so their agreement shows little. RPBE has no dispersion, so it binds large fragments too weakly, to the slab and to each other. A star marks what is adsorbed. Energies are electronic, with no zero-point energy unless they say so. PET-MAD ran with D3 dispersion. The slab is Mo64, with its lowest 32 atoms held, in a cell of 1.12 nm² by 25 Å, with a dipole correction. Its k-mesh is 2×2 shifted for structures and 3×3 for energies, which are extrapolated from a Gaussian smearing of 0.2 eV. Each energy had a search for lower electronic states. rev-vdW-DF2's also tested for a magnet, and the other methods have spin only where it found one. In a bond or a structure the slab's atoms are marked (s) and the layer's (l), and z is from the slab's highest atom under the layer alone. Atoms count as bonded within 1.22 times the sum of their covalent radii plus 0.1 Å, and hollows of different stacking aren't told apart. Wavenumbers are with the slab held still, so by the reduced mass the stretch of a bond to one of its atoms is too low, by up to about half where that atom is much the lighter. The layer is held still too, so the stretch of a heavy atom's bond to one of its light atoms can be several times too low. The layer's copies are spectators, and whatever the equation names is added to them. Every structure has that same count, which stay whole on the slab but are arranged anew, and its energy is taken against the layer alone, as its own search arranged it, which needn't be the lowest way. What is added can squeeze the spectators into the rest of a small cell, which can cost more than on a wide face at this coverage. Only a metal atom that is added, bare or in a complex, may bond to spectators, and not if one of its ligands is their like. Any other bond to one counts as another species, and so as another step. Whether such a layer would form, or last at a process's temperature, isn't tested here.", "the_layer_alone_in_rev-vdW-DF2": {"copies_by_their_bonds": {"O to 3 Mo": 11, "O to 4 Mo": 1}}, "known_errors": ["Against 9 binding energies of H, O and small molecules on Ru, Rh and Ir, derived from measurements, the mean absolute error was 0.33 eV (29% of the mean size) in rev-vdW-DF2, 0.49 (43%) in r²SCAN+rVV10, 0.33 (29%) in optB88-vdW and 0.29 (25%) in RPBE. In rev-vdW-DF2, all of them were too strong. RPBE's error is mostly that of NH₃ and two alkanes, which it binds too weakly or not at all. In rev-vdW-DF2, 7 differences between them of over 0.2 eV (0.61 on average) were 25% off, and 100% had the right sign. So rev-vdW-DF2 missed our pass mark (0.2 eV and 25%, with differences under 50% off and 85% right in sign). Trends between faces are barely tested. No measured case had a halogen, a precursor or a large ligand, or was on Mo or a compound.", "That check is of clean faces. Among spectators only two values were checked, water's binding among O on Ru and CO's barrier to burning among O on Rh (with 0.44 of a layer, against the measured 0.5), and the mean absolute error was 0.18 eV (20% of the mean size) in rev-vdW-DF2, 0.33 (37%) in r²SCAN+rVV10, 0.18 (21%) in optB88-vdW and 0.27 (30%) in RPBE. These are too few for a pass.", "A lower arrangement may exist. A fragment that is no step's reactant has seldom had such a start.", "Of 161 random states and tops on covered faces, a search twice as long from another seed found one lower by over 0.1 eV for 29 (18%), by 1.12 eV at most, and only a higher one for 25. It found one for 1 of the 2 that had none.", "In 14 random cases with no spin in the narrower cells, VASP's r²SCAN+rVV10 gave the saddles' heights over their two ends within 0.008 eV of this program's on average (1.0% of their mean size), and 0.04 eV at worst."], "search": "The learned potential PET-MAD relaxed 56 starts, and then 48 changes to the lowest. Some were set aside, as it broke up (42 starts); it bonded to a spectator (8 starts). Another learned potential relaxed the lowest again. DFT relaxed 4 of the proposed structures.", "reaction": "2 CH4(g) + HI(g) → CH3CHI* + 2.5 H2(g)", "its_energy_eV": {"covered": {"rev-vdW-DF2": 0.81, "r²SCAN+rVV10": 0.85, "optB88-vdW": 0.84, "RPBE": 2.43, "range": "1.62 eV, 131% of their mean size (0.04 eV without RPBE)", "signs": "agree"}}, "in_rev-vdW-DF2": {"bonded": "C to 2 Mo; H to 1 Mo; I to 3 Mo", "bonds_to_the_slab_Å": {"C5–Mo(s)": [2.23, 2.45], "H6–Mo(s)": [2.13], "I7–Mo(s)": [2.89, 3.1, 3.19]}, "own_bonds_Å": {"C1–H2": 1.1, "C1–H3": 1.1, "C1–H4": 1.11, "C1–C5": 1.52, "C5–H6": 1.12, "C5–I7": 2.28}, "bader_charge_e": -0.19, "bader_charges_e": {"C1": 0.03, "H2": 0.02, "H3": 0.07, "H4": 0.02, "C5": -0.48, "H6": 0.04, "I7": 0.12}, "work_function_eV": {"the_layer_alone": 5.94, "with_it": 5.21}, "wavenumbers_cm-1": "53 79 93 134 191 239 259 321 403 905 966 1009 1035 1271 1342 1405 1428 2757 2896 2974 3041", "to_the_nearest_spectators_Å": ["H6–O(l) 2.10", "C5–O(l) 2.83", "I7–O(l) 3.03"], "structure_Å": "C1 0.00 0.00 2.88; H2 -0.16 -0.48 3.86; H3 -0.14 1.08 2.97; H4 1.06 -0.18 2.61; C5 -0.88 -0.60 1.80; H6 -0.80 -1.71 1.91; I7 -3.05 -0.59 2.49; Mo(s) -1.46 0.49 -0.06; Mo(s) -0.66 -2.02 -0.19; Mo(s) -4.14 0.46 0.03; Mo(s) -3.37 -2.17 -0.15; O(l) 0.63 -2.96 1.02; O(l) -1.08 2.14 1.10; O(l) -5.73 -0.41 1.08"}, "notes": ["On the clean face it relaxed to CH3CH* + I*."], "doubts": ["Some of these results are doubtful; see the notes after them."], "notes_on_the_results": {"doubts": ["In rev-vdW-DF2 2 of 4 starts of CH3CHI* didn't stay as they were. The lowest of those became CH3CH* + I*, 0.96 eV below the given state, which may be short-lived."]}, "run_times": ["a search for a fragment's layers with the learned potential PET-MAD (89 atoms): 1,288 s on 16 vCPUs (AMD EPYC).", "anneals by molecular dynamics, and relaxations with a learned potential, and not DFT (76 atoms): 125 s on one shared H100.", "relaxations with a learned potential, and not DFT, 2 runs (76 to 83 atoms): 1 to 2 s each on one shared H100.", "rev-vdW-DF2 relaxation of a slab in our DFT code, 9 runs (76 to 83 atoms): 40 to 697 s each on 16 vCPUs (AMD EPYC, Intel Xeon).", "rev-vdW-DF2 single point on a slab in our DFT code, with a search for lower electronic states, 4 runs (76 to 83 atoms): 20 to 1,047 s each on 16 vCPUs (AMD EPYC, Intel Xeon).", "a search for a fragment's poses with the learned potential PET-MAD (71 atoms): 252 s on 16 vCPUs (AMD EPYC).", "a search for a fragment's poses among spectators with the learned potential PET-MAD (83 atoms): 327 s on 16 vCPUs (AMD EPYC).", "r²SCAN+rVV10 single point on a slab in our DFT code, with a search for lower electronic states, 2 runs (76 to 83 atoms): 150 to 298 s each on 16 vCPUs (AMD EPYC).", "optB88-vdW single point on a slab in our DFT code, with a search for lower electronic states, 2 runs (76 to 83 atoms): 68 to 111 s each on 16 vCPUs (AMD EPYC, Intel Xeon).", "RPBE single point on a slab in our DFT code, with a search for lower electronic states, 2 runs (76 to 83 atoms): 35 to 85 s each on 16 vCPUs (AMD EPYC, Intel Xeon).", "rev-vdW-DF2 force constants of an adsorbate by finite differences in our DFT code, 2 runs (83 atoms): 249 to 1,075 s each on 16 vCPUs (AMD EPYC, Intel Xeon)."]}